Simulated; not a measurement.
{"formula": "AgInTeSe", "space_group": "I2_12_12_1", "property": "electric field gradients and quadrupole couplings", "method": {"name": "r²SCAN+rVV10", "program": "dft", "known_error": "In our tests on 74 crystals, 83 quadrupole couplings of various elements lay typically 10% from the measured ones, and within 25% four times in five, though small ones can be far off."}, "notes": ["The gradients are for atoms at rest. Vzz is the tensor's principal value of largest size. A coupling is the size of eQVzz/h, for the isotope's tabulated quadrupole moment Q (Stone, IAEA, INDC(NDS)-0833, 2021).", "Spin–orbit coupling is left out, which can move the gradients at and beside In and Te. In our tests it moved some heavy elements' by next to nothing, and Bi's in Bi₂Se₃ by over half.", "The remaining notes are on the crystal's structure and ground state.", "The ground state's two gaps alone don't show whether spin–orbit coupling has inverted the bands.", "r²SCAN+rVV10 puts Cu's and Ag's filled d levels too high, so such a compound's gap is typically 0.6 to 1.1 eV too narrow, and can close.", "With spin–orbit coupling a gap in r²SCAN+rVV10 is usually too narrow, unless the bands are inverted, so it needn't be nearer the real one than the gap without."], "caution": "Some of these results are doubtful; see the notes after them.", "structure": {"cell": {"a": 6.239, "b": 6.37, "c": 12.242}, "sites": [["Ag", "4c", 0, 0.25, 0.1101], ["In", "4c", 0, 0.25, 0.6203], ["Te", "4a", 0.7618, 0, 0.25], ["Se", "4b", 0.25, 0.9871, 0]], "relaxed_in": "r²SCAN+rVV10", "starting_structure": "a calculated one from the Materials Project"}, "values": {"sites": {"Ag": {"Vzz_1e21_V_per_m2": -2.29, "asymmetry": 0.56}, "In": {"Vzz_1e21_V_per_m2": -1.26, "asymmetry": 0.87, "Vzz_axis": "at 81° to its shortest bond (to Se)", "isotope": "115In", "quadrupole_coupling_size_MHz": 23.5, "highest_NQR_line_MHz": 3.67}, "Te": {"Vzz_1e21_V_per_m2": -24.7, "asymmetry": 0.82}, "Se": {"Vzz_1e21_V_per_m2": -17.3, "asymmetry": 0.56}}}, "ground_state": {"method": "r²SCAN+rVV10", "program": "dft", "energy_above_hull_meV_per_atom": 11, "magnetic_order": "none"}, "notes_on_the_results": {"notes": ["By Löwdin's projections, In's p orbital along the axis of Vzz holds 0.57 electrons, and the two across it 0.53 each on average. These counts move charge from anions to cations, so they compare only between sites with like neighbours, and to about 0.03 electron. In our tests an imbalance of under 0.2 electron followed the gradient poorly.", "Where the asymmetry is near 1, Vzz's sign and axis say little."]}, "run_times": {"this_property": ["r²SCAN+rVV10 single point with electric field gradients (8 atoms, 147 k-points): 32 s on 4 vCPUs (AMD EPYC).", "r²SCAN+rVV10 single point (8 atoms, 147 k-points): 56 s on 4 vCPUs (Intel Xeon).", "Together these used 5.9 vCPU-minutes."]}}